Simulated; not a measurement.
{"formula": "BaMnBr5", "space_group": "C2/c", "property": "refractive index and optical absorption", "method": {"name": "r²SCAN+U+rVV10 by independent particles, moved to HSE06's gap, without excitons, local fields, phonons or spin–orbit coupling", "program": "dft", "known_error": "We have no test on magnets, and in our tests on 54 other crystals with direct gaps over 1.2 eV, it missed the refractive index measured below the gap by 3% on average."}, "notes": ["In a magnet one shift for all transitions is crude, and those within an ion's own shell, which colour many such crystals, are missing.", "The onsets share the error of HSE06's gap. We have no test on such magnets, and in our tests on 44 magnetic insulators of 3d metals HSE06 missed the measured gap by 0.7 eV on average.", "The remaining notes are on the crystal's structure and ground state.", "In our tests on five chlorides and bromides, the gap in r²SCAN with a U was up to 1.5 eV too narrow.", "r²SCAN+U+rVV10 can choose the wrong magnetic order, or give one to a crystal that really has none."], "structure": {"cell": {"a": 11.544, "b": 6.795, "c": 11.712, "beta": 116.26}, "sites": [["Ba", "4e", 0, 0.4696, 0.25], ["Mn", "4a", 0, 0, 0], ["Br", "4e", 0, 0.9623, 0.25], ["Br", "8f", 0.1246, 0.3071, 0.5468], ["Br", "8f", 0.198, 0.1893, 0.1177]], "relaxed_in": "r²SCAN+U+rVV10 (U = 1.7 eV on Mn)", "starting_structure": "a calculated one from the Alexandria database"}, "values": {"refractive_index_at_long_wavelengths": 2.28, "electronic_permittivity": 5.22, "refractive_index_at_589_nm": 2.54, "refractive_index_at_589_nm_by_polarisation": {"at 15° from c": 2.0, "along b": 2.68, "at 42° from a": 2.93}, "birefringence_at_long_wavelengths": 0.449, "birefringence_at_589_nm": 0.937, "abbe_number": null, "onset_of_direct_absorption_at_1_per_μm_eV": 1.51, "onset_above_band_gap_eV": 0.15, "onset_of_direct_absorption_at_10_per_μm_eV": 1.94, "direct_absorption_at_589_nm_per_μm": 19, "efficiency_of_an_ideal_solar_cell_0.5_μm_thick_by_direct_absorption_percent": 27.9}, "ground_state": {"method": "r²SCAN+U+rVV10", "program": "dft", "energy_above_hull_meV_per_atom": 77, "magnetic_order": "antiferromagnetic"}, "notes_on_the_results": {"notes": ["Every transition is moved up by 0.73 eV, which makes the least direct gap 1.51 eV, as in HSE06. The band gap in HSE06 is 1.36 eV, and without phonons nothing is absorbed between the two.", "The transition across r²SCAN+U+rVV10's least direct gap is weak: its Kane energy 2|p|²/m is 0.12 eV, as a mean over polarisations. That is summed over the 2 transitions within about 0.03 eV of the lowest. No transition at that point up to 3.0 eV higher has a mean Kane energy of 1 eV.", "Some polarisation reaches 1 per μm at 1.51 eV, and at 1.62 eV all of them do, a spread of 0.11 eV. The first polarisation lies at 9° from a and the last at 9° from c, 81° apart.", "Up to 9 eV, the mean ε₂, smoothed by 0.1 eV, has peaks of 4.2 at 2.1 eV, 3.1 at 4.5 eV and 4.9 at 7.2 eV.", "Light of 589 nm lies above the direct gap, so the index there is the real part of a complex one, which we haven't tested and which can change fast with the wavelength. The mean index doesn't rise from 656 nm to 486, where it is 2.62 and 1.83, so it has no Abbe number.", "The mean indices, the absorption, its onsets and the efficiency are from n and k averaged over the three principal polarisations, whose permittivities are the eigenvalues of the complex tensor. The electronic permittivity is the mean of those eigenvalues in the static limit, and so needn't be the mean index squared. At 589 nm the three polarisations have indices of 2.01, 2.68 and 2.94, and coefficients 4πk/λ of 2.0, 23 and 32 per μm. The onsets that are given for single polarisations are for linear ones, which needn't be these. Where the polarisations differ much, a real film or powder can be far from their mean, depending on its grains' size and orientation.", "Sunlight (AM1.5G) offers 34.3 mA/cm² above the band gap of 1.36 eV, of which a film 500 nm thick on a mirror, with no reflection at its front, absorbs 28.6 by direct transitions. With only the radiative loss of a perfect absorber with that gap, a film's efficiency would be 27.9%."]}, "run_times": {"this_property": ["HSE06 single point with band energies (28 atoms, 12 k-points, bands at 8 k-points, spin-polarised): 74 s on 32 vCPUs (Intel Xeon).", "r²SCAN+U+rVV10 single point with independent-particle optics (28 atoms, 54 k-points, 305 bands, k·p interpolation between the k-points, spin-polarised): 6.2 min on 16 vCPUs (Intel Xeon).", "r²SCAN+U+rVV10 single point with independent-particle optics (28 atoms, 54 k-points, 1 k-point for the optics, 84 empty bands, spin-polarised): 91 s on 16 vCPUs (Intel Xeon).", "Together these used 2.7 vCPU-hours."]}}